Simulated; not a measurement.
{"formula": "YAm4N5", "space_group": "I4/m", "property": "plasma frequency and Fermi velocity", "method": {"name": "r²SCAN", "program": "The DFT code and BoltzTraP2 26.3.1", "known_error": "In our tests on 28 metals, its plasma frequencies missed the measured ones by 13% in the median and were mostly too high, most of all in the magnets Fe and FeSn, at 1.7 and 2.6 times the measured."}, "notes": ["BoltzTraP2 interpolated the bands from 537 irreducible k-points. The sums over the Fermi surface are at 300 K, without spin–orbit coupling. The plasma frequency is Drude's, unscreened. All electrons are taken to have one mean free path λ, which isn't calculated. Correlations that make electrons heavier are left out.", "In reality an actinide's 5f bands are much changed by spin–orbit coupling and by correlation, which are left out, so these figures are only a rough guide wherever those bands reach the Fermi level.", "These are the figures of the magnetic order that is given, and can change much with that order.", "The remaining notes are on the crystal's structure and ground state.", "Nearly all the compounds of Am from which the hull is built are copies of like elements' compounds, so a missing competing phase is likelier than usual.", "A partly filled 5f shell has several states in r²SCAN, and a calculation can end in one that is up to 0.1 eV per atom above the lowest, with another gap and another ranking of the magnetic orders. In our tests, r²SCAN's volumes for metals with moments on americium ran from 4 to 15% too large. In our tests against measurement, r²SCAN bound trivalent americium too weakly, by about 0.8 eV for each Am atom, and tetravalent by 0.4. So it can make americium divalent where it really isn't.", "The ground state's moments on americium are the spins alone, without the orbital moments that spin–orbit coupling brings. In trivalent americium, the usual kind, the orbital moment cancels the spin, so americium may really have no moment.", "DFT can miss strong correlation in the 5f bands of americium, so the real states at the Fermi level may be quite different.", "r²SCAN can give a metal moments that are too large, or that the real one lacks, and can choose the wrong order."], "caution": "The crystal's structure or ground state is in some doubt; see the notes after the results.", "structure": {"cell": {"a": 7.871, "c": 4.98}, "sites": [["Y", "2a", 0, 0, 0], ["Am", "8h", 0.2003, 0.4004, 0], ["N", "2b", 0, 0, 0.5], ["N", "8h", 0.1006, 0.7013, 0]], "relaxed_in": "r²SCAN", "starting_structure": "a guess, made by putting other elements into another crystal's structure, with its cell estimated from like compounds, by learned potentials and a fit to DFT's volumes"}, "values": {"plasma_frequency_eV": 2.27, "rms_fermi_velocity_1e5_m_per_s": 1.93, "resistivity_times_mean_free_path_1e-16_ohm_m2": 19.6, "lowest_plasma_frequency_eV": 1.79, "highest_plasma_frequency_eV": 3.0, "resistivity_times_mean_free_path_along_best_axis_1e-16_ohm_m2": 11.9, "resistivity_times_mean_free_path_along_worst_axis_1e-16_ohm_m2": 29.1, "spin_polarisation_of_current_percent": 100}, "ground_state": {"method": "r²SCAN", "program": "dft", "energy_above_hull_meV_per_atom": 18, "magnetic_order": "ferromagnetic"}, "notes_on_the_results": {"notes": ["The plasma frequency is 1.79 eV in the ab plane and 3.00 along c, with a root mean square of 2.27.", "The resistivity times λ is 29.1 × 10⁻¹⁶ Ω m² in the ab plane and 11.9 along c, with a harmonic mean of 19.6.", "The mean plasma frequency is 2.27 eV for the majority spin and 0.00 eV for the minority spin, which add in squares. In these sums the two spins have 0.81 and 0.00 states per eV and atom. With one relaxation time, the current's spin polarisation is 100%, in favour of the majority spin.", "The remaining notes are on the crystal's structure and ground state.", "Spin–orbit coupling takes the ground state's density of states at the Fermi level from 0.81 to 1.12 per eV per atom. So large a change may come from a sharp peak, and is then unreliable."]}, "run_times": {"this_property": ["r²SCAN single point with band energies, 6 runs (10 atoms, 640 k-points, spin-polarised): from 23 s (bands at 181 k-points) to 1.9 min (bands at 320 k-points) on 16 vCPUs, summing to 7.0 min.", "BoltzTraP2, band interpolation and Boltzmann transport, 3 runs (10 atoms, 15 bands): from 6 s (75 irreducible k-points) to 9 s (537 irreducible k-points) on 4 vCPUs (Intel Xeon), summing to 22 s.", "Together these used 1.9 vCPU-hours."]}}